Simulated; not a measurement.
{"formula": "PdCrGeO6", "space_group": "P4_2nm", "property": "magnetocrystalline anisotropy and orbital moments", "method": {"name": "r²SCAN with spin–orbit coupling, in the projected form, by second variation, without the spins' canting", "program": "dft", "known_error": "Our tests hardly cover such a crystal, and so don't give its error. r²SCAN has no unique form for spins that can tilt. On 60 random magnets with small cells, in the DFT code but with older PAW data and coarser k-meshes, the spin–orbit part in its multicollinear form, which we trust less, differed from the projected form's by a median of 21%, and had the other sign for 6."}, "notes": ["The anisotropy is for 0 K, and includes the dipolar energy. We haven't tested the orbital moments against measurements.", "An element's sites are numbered as they come in the structure.", "The remaining notes are on the crystal's structure and ground state.", "r²SCAN can choose the wrong magnetic order, or give one to a crystal that really has none."], "caution": "Some of these results are doubtful; see the notes after them.", "structure": {"cell": {"a": 4.443, "c": 8.908}, "sites": [["Pd", "2a", 0, 0, 0], ["Cr", "2a", 0, 0, 0.3328], ["Ge", "2a", 0, 0, 0.6654], ["O", "4c", 0.1866, 0.1866, 0.501], ["O", "4c", 0.1985, 0.1985, 0.8261], ["O", "4c", 0.1998, 0.1998, 0.1729]], "relaxed_in": "r²SCAN", "starting_structure": "a calculated one from the Alexandria database"}, "values": {"anisotropy_constant_MJ_per_m3": 0.13, "anisotropy_energy_meV_per_magnetic_atom": 0.073, "easy_axis": "c", "direction_is_clear_of_the_known_error": null, "orbital_moments_μB": {"spins along c": {"Pd": 0.0, "Cr": -0.028}, "spins along a": {"Pd": 0.003, "Cr": -0.028}}}, "ground_state": {"method": "r²SCAN", "program": "dft", "energy_above_hull_meV_per_atom": 33, "magnetic_order": "antiferromagnetic"}, "notes_on_the_results": {"notes": ["In the calculated order, spins are opposed in all of the Cr–Cr pairs at 4.44 Å and in half at 5.45 Å. The real crystal's pattern can be another.", "These values may be far off, even in sign, since it is an insulator whose Cr has 2 of one spin's d orbitals, and none of the other's, over 80% full.", "Spin–orbit coupling is added to the collinear state by second variation. In r²SCAN the spin moments within atomic spheres are Cr ±1.68, O2 ±0.06 μB. Without spin–orbit coupling, and on a rough k-mesh, the gap is about 0.6 eV.", "The easy axis comes out as c. Spins at right angles to it, along a, cost 0.073 meV per magnetic atom more, so K = 0.133 MJ/m³, to within about 0.001 from the k-points and their smearing. In our tests on insulators semilocal functionals have missed by as much as this K, so which direction is easiest is in some doubt.", "In meV per magnetic atom, the energy along a less that along c is made of +0.064 from spin–orbit coupling in second variation and +0.009 from the dipolar fields between the atoms (without a sample's shape). Half the change in each element's spin–orbit energy is Pd +0.008, Cr +0.046, Ge +0.001, O +0.008. That splits what two elements cause together equally between them, and would add up to the first part if second order were exact.", "Orbital moments are means over a site's atoms, projected on orthogonalised (Löwdin) atomic orbitals, in second variation, and positive where parallel to the atom's spin.", "The dipolar part is summed over the spin density of the run without spin–orbit coupling. It leaves out each atom's field on itself, taking an atom to be all the points that lie nearest to it. With touching spheres as the atoms, it would be +0.008 meV per magnetic atom, in place of +0.009.", "In its projected form, r²SCAN sees the spin density only along the direction that is being tested, so a tilt of the spins away from that direction has no exchange field. Symmetry lets the spins cant when they lie along some of these directions. The projected form leaves out the energy of that canting, which can exceed the whole anisotropy, and reverse its sign. Second variation in the multicollinear form, which includes canting but can also give an ion a false anisotropy, above all one of spin ½, would make the whole energy along a less that along c +0.067 meV per magnetic atom, in place of +0.073.", "The finest k-mesh has 600 points, with a smearing of 0.05 eV. The directions are compared by their free energies at that smearing. The PAW data and the cutoff, of 594 eV, are the defaults of the DFT code.", "The remaining notes are on the crystal's structure and ground state.", "Without a U, the gap in r²SCAN of a compound with moments on an open d shell can be several times too narrow."]}, "run_times": {"this_property": ["r²SCAN single point (36 atoms, 75 k-points, spin-polarised): 29 s on 8 vCPUs (Intel Xeon).", "NumPy and SciPy, dipolar sum over the spin density: 17 s on 8 vCPUs (Intel Xeon).", "r²SCAN single point with force-theorem magnetic anisotropy, continued from the converged state, 2 runs (36 atoms, 75 k-points, 600-point k-mesh for the non-self-consistent bands, spin-polarised): 5.4 to 6.0 min each on 8 vCPUs (Intel Xeon).", "Together these used 97 vCPU-minutes."]}}